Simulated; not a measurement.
{"formula": "Sc2Co3Cu4", "space_group": "Fmmm", "property": "magnetic moments under pressure", "method": {"name": "r²SCAN, from cells of slightly less and more volume with the shape and atoms relaxed, at 0 K", "program": "dft", "known_error": "In our tests of r²SCAN on three strongly magnetic metals, the net moment's fall with pressure was within 12% of the measured one in two of them, but three times too small in YFe₂, and in 29 crystals whose d ln m/d ln V was 1 or more, another meta-GGA found no magnetic order in half, and typically differed by a factor of two in the rest."}, "notes": ["The remaining notes are on the crystal's structure and ground state.", "r²SCAN can give a metal moments that are too large, or that the real one lacks, and can choose the wrong order."], "caution": "Some of these results are doubtful; see the notes after them.", "values": {"log_moment_slope_with_log_volume": 0.93, "hydrostatic_bulk_modulus_GPa": 136}, "structure": {"cell": {"a": 4.654, "b": 8.248, "c": 12.451}, "sites": [["Sc", "8i", 0, 0, 0.374], ["Co", "4a", 0, 0, 0], ["Co", "8e", 0.25, 0.25, 0], ["Cu", "16m", 0, 0.1638, 0.1732]], "relaxed_in": "r²SCAN", "starting_structure": "a guess, made by putting other elements into another crystal's structure, and relaxing or resizing it with learned potentials"}, "ground_state": {"method": "r²SCAN", "program": "dft", "energy_above_hull_meV_per_atom": 0, "magnetic_order": "antiferromagnetic"}, "notes_on_the_results": {"notes": ["With 2% less and more volume (steps of 0.02 in ln V), and the shape and atoms relaxed, in the same magnetic order, the pressure changes by +2.85 and −2.59 GPa, which is a bulk modulus of 136 GPa. Each 1% of volume changes a by 0.35%, b by 0.29% and c by 0.36%.", "The integral of the spin density's size, which is 0.70 μB per atom, changes by −1.89% when squeezed and by +1.84% when stretched, so d ln m/d ln V is 0.93.", "Its elastic constants didn't settle whether the structure is mechanically stable, and these results are for it with its symmetry kept."]}, "run_times": {"this_property": ["r²SCAN relaxation in a fixed cell, 6 runs (18 atoms, 432 k-points, spin-polarised): from 35 s (1 step) to 59 s (4 steps) on 16 vCPUs (AMD EPYC), summing to 4.7 min."]}}